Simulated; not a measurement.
{"formula": "Hg3AsS4Cl", "space_group": "P6_3mc", "property": "relaxed structure and ground state", "method": {"name": "r²SCAN", "program": "dft", "spin_orbit_shift_from": {"band gap": "r²SCAN+SOC", "formation energy": "r²SCAN+SOC"}, "in_general": "The crystal is relaxed with density functional theory in a plane-wave PAW code, using r²SCAN, a meta-GGA functional, with spin. DFT starts from a learned potential's guess (PET-MAD or PET-OMat) where that lies near the starting structure, and from the starting structure too where the guess goes far. A few collinear magnetic orders are tried wherever a moment survives, and the relaxation keeps the starting symmetry unless such an order lowers it. All this is at 0 K, for perfectly ordered crystals, without zero-point energy, spin–orbit coupling, a Hubbard U or long-range dispersion forces."}, "structure": {"cell": {"a": 7.511, "c": 9.263}, "sites": [["Hg", "6c", 0.4967, 0.5033, 0], ["As", "2a", 0, 0, 0.0166], ["S", "2b", "1/3", "2/3", 0.1349], ["S", "6c", 0.1487, 0.8513, 0.3853], ["Cl", "2b", "1/3", "2/3", 0.7115]], "relaxed_in": "r²SCAN", "starting_structure": "a measured one from the Crystallography Open Database", "before_relaxation": {"space_group": "P6_3mc", "cell": {"a": 7.431, "c": 9.003}, "sites": [["Hg", "6c", 0.4959, 0.5041, 0], ["As", "2a", 0, 0, 0.0227], ["S", "2b", "1/3", "2/3", 0.1387], ["S", "6c", 0.1486, 0.8514, 0.3859], ["Cl", "2b", "1/3", "2/3", 0.7193]]}}, "values": {"volume_Å3_per_atom": 25.14, "density_g_per_cm3": 6.17, "formation_energy_eV_per_atom": -0.327, "cohesive_energy_eV_per_atom": 2.26, "band_gap_eV": 1.75, "least_direct_gap_eV": 2.13, "formation_energy_with_spin_orbit_eV_per_atom": -0.334, "band_gap_with_spin_orbit_eV": 1.76, "magnetic_order": "none"}, "measured": ["Measured at an unlisted temperature: a = 7.431 Å and c = 9.003 Å (Inorganic Chemistry, 2000; COD 4321633). The relaxed volume is 5.1% larger. In the measured cell, the relaxed fractional coordinates put every atom within 0.06 Å of its measured place."], "notes_on_the_results": {"notes": ["Relaxed Hg₃AsS₄Cl: space group P6_3mc, 18 atoms in the primitive cell, 25.14 Å³ per atom, 6.17 g/cm³", "Neighbours: Hg has 3 S (1 at 2.47 and 2 at 2.54 Å) and 2 Cl at 2.95 and 3.41 Å. As has 3 S at 2.28 Å [AsS₃ trigonal pyramid]. S1 has 3 Hg at 2.47 Å. S2 has 1 As at 2.28 Å and 2 Hg at 2.54 Å. Cl has 6 Hg (3 at 2.95 and 3 at 3.41 Å). The shortest Hg–Hg distance is 3.68 Å and Hg–As 3.76 Å.", "The strongest bonds, judged by their lengths, form layers, and the shortest contact between those is S–S at 3.34 Å.", "Formation energy: −0.327 eV per atom, from solid Hg (space group R-3m), black As (space group Cmce, not its usual form), orthorhombic S₈ (space group Fddd) and Cl₂ molecules.", "Magnetism: no moments survive from a start with parallel spins.", "Band gap (r²SCAN): 1.75 eV, indirect, from K to a point near k = (0, 0, 0.2). The least direct gap is 2.13 eV, at a point near k = (0.03, 0.03, 0). Here k is in the reciprocal axes of the conventional cell.", "Band gap in r²SCAN, with spin–orbit coupling: 1.76 eV, against 1.75 eV without it. With it the least direct gap is 2.11 eV.", "In r²SCAN the coupling lowers the formation energy by 0.007 eV per atom, to −0.334."]}, "run_times": {"this_calculation": ["The learned potential PET-MAD, first guess at the structure, which DFT may not use (18 atoms): 10 s on 4 vCPUs (AMD EPYC).", "r²SCAN single point, 2 runs (18 atoms, 3×3×3 k-mesh): 17 s and 18 s (spin-polarised) on 4 vCPUs (AMD EPYC).", "r²SCAN relaxation (18 atoms, 3×3×3 k-mesh, 6 steps): 17 s on 4 vCPUs (AMD EPYC).", "r²SCAN relaxation (18 atoms, 100 k-points, 2 steps): 10 s on 16 vCPUs (AMD EPYC).", "r²SCAN single point with band energies (18 atoms, 3×3×3 k-mesh, bands at 35 k-points): 12 s on 16 vCPUs (AMD EPYC).", "r²SCAN single point with band energies, 2 runs (18 atoms, 3×3×3 k-mesh): 17 s (bands at 14 k-points) and 20 s (bands at 12 k-points) on 4 vCPUs (AMD EPYC).", "r²SCAN+SOC single point with band energies (18 atoms, 3×3×3 k-mesh, bands at 11 k-points): 31 s on 16 vCPUs (AMD EPYC).", "Together these used 21 vCPU-minutes."]}}